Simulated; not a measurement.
{"formula": "HfAu6Zn", "space_group": "C2/m", "property": "optical response and colour of a metal", "method": {"name": "r²SCAN", "program": "dft", "known_error": "In our tests on 21 metals, its reflectance near 633 nm missed the measured one by 4 percentage points in the median, but by 19 to 28 in copper, TiN and AuAl₂, and in an earlier test by 38 in VN."}, "notes": ["The spectrum is that of independent particles, without local fields or spin–orbit coupling. The free electrons' damping isn't calculated, but taken as 0.1 eV. The transitions between bands are smeared by 0.1 eV, and their lifetimes, which would smooth peaks and dips, are left out.", "A reflectance is a flat surface's at normal incidence, and the colour is that of its mirror reflection in daylight. They and ε are means over polarisations. The film is free-standing and has that mean ε, and the sunlight is AM1.5G. The sphere is far smaller than the wavelength, and a value for a range is a mean over photon energy.", "r²SCAN puts the filled d bands of Au too high, so any transitions from them begin too low, in a true metal by some tenths of an eV.", "The lowest plasmon is taken as the first energy at which ε₁ rises through zero with an ε₂ under 2, or under 5 if that zero is sharp."], "structure": {"cell": {"a": 9.203, "b": 4.173, "c": 7.971, "beta": 114.95}, "sites": [["Hf", "2a", 0, 0, 0], ["Au", "4i", 0.2351, 0, 0.3732], ["Au", "4i", 0.2543, 0, 0.874], ["Au", "4i", 0.4936, 0, 0.2574], ["Zn", "2c", 0, 0, 0.5]], "relaxed_in": "r²SCAN", "starting_structure": "a calculated one from the Alexandria database"}, "values": {"unscreened_plasma_energy_of_free_electrons_eV": 4.37, "least_unscreened_plasma_energy_over_polarisations_eV": 3.45, "polarisation_of_plasmon_and_onset": "in the direction in which the crystal conducts best", "lowest_plasmon_eV": null, "interband_onset_eV": null, "reflectance_percent": {"450 nm": 55, "550 nm": 58, "633 nm": 62, "650 nm": 62}, "permittivity_at_633_nm": {"ε1": -5.4, "ε2": 24}, "interband_ε2": {"0.5 eV": 62, "0.75 eV": 44, "1 eV": 40, "1.25 eV": 40, "1.5 eV": 33, "2 eV": 23, "3 eV": 15, "5 eV": 6.9}, "plasmonic_quality_−ε1/ε2_at_633_nm": 0.23, "colour_CIELAB": {"L*": 81, "a*": 1, "b*": 4, "C*": 4}, "sunlight_absorbed_by_an_opaque_piece_percent": 38, "daylight_through_a_10_nm_film_percent": 21, "width_of_hyperbolic_range_eV": 0.0, "absorption_of_a_small_sphere_in_water_um2_per_um3": {"400 to 700 nm": 15, "700 to 1350 nm": 3.9}, "mean_interband_ε2_from_800_to_2500_nm": 42}, "ground_state": {"method": "r²SCAN", "program": "dft", "energy_above_hull_meV_per_atom": 40, "magnetic_order": "none"}, "notes_on_the_results": {"notes": ["The free electrons' plasma energy is 4.37 eV (5.1 along b, 4.5 at 17° from a and 3.5 at 42° from c). The plasmon is given for light polarised in the direction in which the crystal conducts best. That polarisation's ε₁ first rises through zero at 0.89 eV, but with an ε₂ of 42 that is too damped to count as a plasmon. That polarisation has no plasmon up to 23 eV.", "Up to 8 eV, the mean ε₂ of the transitions between bands has a local peak of 64 at 0.4 eV. For light polarised in the direction in which the crystal conducts best, the ε₂ of the transitions between bands is already over 1 at 0.3 eV, the lowest energy that is looked at, so no onset is given.", "At 633 nm, by axis, ε is −11 + 21i along b, −7.5 + 23i along c and 2.6 + 26i perpendicular to the bc plane. Depending on the polarisation, the reflectance runs from 57 to 67%, a contrast of 9 points by the unrounded values.", "The absorption of a small sphere of it in water has no strong, clear peak between 0.5 and 5 eV, but rises to 69 μm² per μm³ by 5 eV. The sphere's plasmon needs ε₁ near −3.5 and a small ε₂.", "From 0.38 eV to 2.59 eV, ε₁ is negative for one polarisation and positive for another. But to count as hyperbolic it has to be larger in size than ε₂ in both, and no such range is 0.05 eV wide. Within that stretch it comes nearest at 0.87 eV, where ε is −14 + 47i at 5° from c and 9.1 + 27i nearly perpendicular to the bc plane."]}, "run_times": {"this_property": ["r²SCAN single point with independent-particle optics (8 atoms, 480 k-points, 240-point k-mesh for the optics, 124 bands, k·p interpolation between the k-points): 2.1 min on 4 vCPUs (AMD EPYC)."]}}